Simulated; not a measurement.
{"formula": "Tl3RhO6", "space_group": "R-3", "property": "Bader charges", "method": {"name": "r²SCAN, with Bader's analysis of the density", "program": "our DFT code", "known_error": "In our tests on over 100 crystals, our DFT code's and VASP's mean charges of an element differed by 0.01 e in the median, and by about 0.3 e at most, in perchlorates, where our DFT code's match a calculation with all the electrons."}, "notes": ["A Bader charge is not an oxidation state: in a salt it's usually smaller, and in an alloy it also counts how the atoms share the space.", "Our own script averages the atoms' charges, and gives any maximum of the density on a bond between two like atoms of a non-metal or metalloid to those atoms.", "Electrons between the atoms, as in an electride, count as an atom's unless the density has a maximum there.", "The values leave out spin–orbit coupling."], "caution": "The crystal's structure or ground state is in some doubt; see the notes after the results.", "structure": {"cell": {"a": 9.273, "c": 11.202}, "sites": [["Tl", "18f", 0.041, 0.263, 0.2111], ["Rh", "3a", 0, 0, 0], ["Rh", "3b", 0, 0, 0.5], ["O", "18f", 0.0307, 0.2017, 0.4094], ["O", "18f", 0.0339, 0.1822, 0.8874]], "relaxed_in": "r²SCAN", "starting_structure": "a calculated one from the Alexandria database"}, "values": {"mean_charges_e": {"Tl": 1.53, "Rh": 1.5, "O": -1.02}, "mean_basin_volumes_Å3": {"Tl": 17.4, "Rh": 11.6, "O": 12.6}}, "ground_state": {"method": "r²SCAN", "program": "our DFT code", "energy_above_hull_meV_per_atom": 0, "magnetic_order": "none"}, "notes_on_the_results": {"notes": ["The remaining notes are on the crystal's structure and ground state.", "The ground state's bands, in r²SCAN, touch or overlap only slightly, and that functional can close a real gap."]}, "run_times": {"this_property": ["Our DFT code, r²SCAN single point with Bader charges (20 atoms, 324 k-points): 21 s on 16 vCPUs (Intel Xeon)."]}}